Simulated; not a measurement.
{"material": "amorphous C₄₉H₂₄Si₁₇N₁₀ at 1.893 g/cm³", "nominal_atomic_percent": {"C": 49.0, "H": 24.0, "N": 10.0, "Si": 17.0}, "how_its_cells_were_made": "Learned potentials (NEPs) cooled 6 melts of about 120 atoms (starting temperature 3500 to 4000 K) at 7.7 to 35 K/ps, at the stated density. Of several coolings of each, the amorphous one of lowest energy was annealed by the learned potential PET-MAD. The amorphous ones were 6 from NEP89. VASP, in r²SCAN+rVV10 without spin, then relaxed each glass's atoms at 0 K. Springs hindered gas molecules from forming while it was hot. The density is an input. So fast a quench leaves far more dangling bonds than a real film has, and the composition may really crystallise or unmix.", "cell": "Number 1 of 6. One cell's values scatter about the glass's.", "atoms_in_the_cell": {"C": 58, "H": 28, "N": 12, "Si": 20}, "structure": {"method": "A learned potential's quench, last relaxed in r²SCAN+rVV10 by our DFT code.", "cubic_cell_side_angstrom": 10.846, "positions_angstrom": {"C": [[4.43, 0.13, 8.49], [8.68, 3.5, 2.24], [10.0, 8.75, 3.54], [0.99, 2.79, 3.76], [7.39, 3.07, 1.63], [3.98, 10.41, 7.33], [8.7, 9.86, 5.2], [0.37, 7.58, 1.72], [8.37, 10.43, 6.49], [7.06, 10.33, 1.71], [4.05, 8.5, 10.77], [2.21, 3.85, 5.66], [3.82, 8.36, 5.3], [3.87, 10.84, 9.85], [2.66, 9.01, 5.77], [4.78, 6.34, 9.97], [3.8, 7.42, 4.3], [6.98, 1.55, 7.2], [1.51, 9.91, 7.67], [2.24, 3.92, 7.16], [3.29, 9.49, 10.17], [5.73, 9.9, 1.17], [5.25, 3.04, 8.08], [5.65, 6.22, 5.3], [0.25, 9.7, 7.06], [9.23, 8.84, 1.26], [3.75, 7.12, 10.27], [10.16, 4.64, 7.91], [7.73, 10.23, 4.23], [0.21, 9.21, 5.72], [8.11, 6.09, 0.57], [5.91, 5.76, 9.64], [4.96, 6.54, 4.19], [9.46, 4.44, 1.7], [10.18, 7.98, 0.8], [6.81, 0.37, 4.88], [7.35, 0.47, 6.29], [1.42, 8.73, 5.15], [9.86, 3.47, 7.01], [5.82, 2.5, 6.71], [0.76, 3.65, 5.01], [8.99, 9.07, 2.62], [1.39, 3.28, 2.59], [8.02, 3.28, 9.42], [5.21, 8.69, 0.81], [1.44, 8.02, 3.91], [1.57, 6.95, 1.3], [9.08, 5.16, 0.47], [9.9, 9.22, 4.87], [10.47, 3.07, 5.87], [2.72, 9.78, 6.97], [8.76, 6.5, 5.76], [2.61, 6.79, 2.19], [7.84, 9.82, 2.91], [0.3, 8.07, 3.06], [0.84, 1.29, 3.89], [2.62, 7.36, 3.47], [2.0, 3.63, 1.49]], "H": [[2.83, 3.03, 5.3], [6.76, 3.93, 1.35], [10.43, 4.67, 2.14], [1.24, 0.95, 4.85], [7.48, 4.21, 4.75], [6.99, 0.56, 1.89], [9.59, 6.34, 5.09], [5.68, 7.77, 1.15], [1.36, 0.77, 3.08], [1.35, 6.45, 7.35], [10.63, 0.99, 3.84], [0.44, 4.65, 4.69], [9.02, 2.98, 3.13], [5.24, 6.13, 3.22], [6.85, 1.35, 4.38], [3.53, 6.32, 1.84], [5.23, 6.6, 6.23], [2.61, 4.75, 5.17], [8.44, 7.54, 5.7], [5.06, 1.9, 6.19], [6.79, 2.49, 2.33], [10.06, 2.15, 5.45], [5.75, 0.07, 4.85], [7.7, 6.27, 1.57], [4.63, 10.55, 6.47], [4.75, 8.52, 5.84], [6.13, 3.27, 6.0], [6.91, 8.28, 10.05]], "N": [[9.72, 1.11, 8.46], [8.88, 6.94, 8.92], [9.04, 0.99, 0.21], [0.91, 8.04, 9.52], [7.35, 5.06, 7.36], [9.28, 9.56, 9.51], [6.23, 1.31, 10.38], [2.74, 2.8, 9.79], [3.61, 1.39, 1.15], [1.08, 0.41, 10.3], [1.46, 5.27, 9.71], [10.81, 3.02, 10.24]], "Si": [[9.62, 4.2, 9.74], [3.62, 2.81, 2.17], [4.94, 0.52, 0.39], [7.7, 2.13, 0.02], [2.65, 1.22, 10.49], [10.04, 8.0, 9.78], [8.62, 2.34, 7.89], [8.9, 5.91, 7.52], [6.57, 4.28, 8.69], [10.45, 1.34, 10.04], [1.61, 9.66, 9.5], [1.12, 5.11, 7.97], [7.42, 6.9, 9.91], [7.26, 5.38, 5.64], [1.5, 3.76, 10.55], [9.55, 10.34, 7.93], [3.4, 3.27, 8.27], [5.81, 1.36, 8.7], [8.57, 10.18, 0.21], [1.9, 6.81, 10.31]]}}, "density": {"method": "It's an input.", "g_per_cm3": 1.89}, "pressure": {"method": "The static pressure at that density, in r²SCAN+rVV10 by our DFT code.", "known_error": "It was within 1.5 GPa of VASP's in 19 films. It depends on the quench, and isn't a prediction of a deposited film's stress.", "gpa": -0.5}, "thermal_conductivity": {"method": "Calculated by the harmonic theory of Allen and Feldman, in r²SCAN+rVV10 without spin, by our plane-wave PAW DFT code. That relaxed the cell's atoms again at its volume, to 0.003 eV/Å, and found its force constants by perturbation theory, at 500 eV and the k-point (¼, ¼, ¼). They were interpolated to 4×4×4 wavevectors, with the long-ranged forces of the Born charges. A mode's diffusivity sums its couplings to the others by the heat flux, and we gave that sum's delta function a Gaussian's standard deviation of 2.2 meV, which is four spacings of the lower half of the modes. The modes have Bose–Einstein statistics, and the structure is frozen at every temperature. Anharmonicity, the long free paths of sound waves, any electrons' heat and a film's interfaces are left out.", "known_error": "It failed its check, and can read far too low. For 17 films of silicon nitride, silicon and carbon at room temperature, it gave a median 0.7 of the measured value, and 0.4 to 1.0 for eight in ten. It told them apart no better than one constant does. Hydrogenated silicon came out at a third of the measured value, and a bulk diamond-like carbon at under a tenth. Three carbon films read 0.8 to 1.5 at room temperature, and 0.4 to 0.9 at 100 K.", "at_300_k_w_per_m_k": 0.825, "along_x_y_and_z_at_300_k_w_per_m_k": [0.973, 0.651, 0.852], "by_temperature_w_per_m_k": {"100 K": 0.311, "150 K": 0.494, "200 K": 0.637, "250 K": 0.745, "300 K": 0.825, "400 K": 0.932, "500 K": 0.996, "600 K": 1.04}}, "dielectric_response": {"method": "Perturbation theory in r²SCAN+rVV10 by our DFT code, on a shifted 2×2×2 mesh, with the ions' part from the harmonic modes at Γ. One soft mode can dominate that part in a cell.", "known_error": "These weren't checked against measurements, and defect levels in a quenched cell's gap can inflate them. In 16 cells the electronic constant was a median 7% above that of a method in VASP, and the static one 11%.", "electronic_dielectric_constant": 5.01, "static_dielectric_constant": 6.64, "mean_born_charges_e": {"C": -0.45, "H": -0.04, "N": -2.64, "Si": 2.95}}, "run_times": ["r²SCAN+rVV10 relaxation, perturbation theory with a field and Allen–Feldman sums in our DFT code (118 atoms): 657 s on 16 vCPUs (AMD EPYC)."]}